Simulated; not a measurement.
{"formula": "ErPd2Si", "space_group": "Pnma", "property": "orbital make-up of the electronic states", "method": {"name": "r²SCAN, with Löwdin's projections of the states", "program": "our DFT code", "known_error": "In our tests on 61 crystals, our DFT code and VASP agreed within 0.05 eV on a centre and 1 point on a share nine times in ten, but another choice of orbitals often changes a share by 10 to 60% of itself, and typically moves a centre by 0.1 eV, or by 0.3 for an early metal's d and 0.7 for a metal's p."}, "notes": ["Our DFT code projects the states on free atoms' orbitals, made orthogonal by Löwdin's method, and our own script averages over energy, so counts and shares are approximate.", "A shell's centre is the mean energy of the middle 80% of its filled states, over all its element's atoms, and its marks are the means around their 10% and 90% points. Its count includes its share of the bonds, so a formally empty shell has one too.", "Energies are from the Fermi level, and states are counted down to −12 eV, or −17 for Er 5d and Si 3p. A shell may have gaps between its marks, so its centre is a mean and needn't be a level. Weight in a distant band can pull a mark far out, and the centre too.", "Densities of states are of both spins, and are converged to about 5%, except beside narrow peaks and in dips. Those at the Fermi level are averaged over about 0.1 eV, so beside a steep edge they take in its tail.", "The rest of the states lies in shells that aren't named, such as most elements' outer s, or in no orbital, as between the atoms. Most metals' empty p shells aren't projected on, so their neighbours' counts and shares take in part of that weight.", "The d shell of Er is wide enough to take in part of the neighbours' states, so its weight in the filled states and at the Fermi level can be too high.", "The remaining notes are on the crystal's structure and ground state.", "Er is calculated as trivalent, with its 4f electrons held in the core, so their moment and levels are left out. Its PAW file is pslibrary's, regenerated with an added f projector that was set by agreement with VASP."], "structure": {"cell": {"a": 7.237, "b": 6.927, "c": 5.474}, "sites": [["Er", "4c", 0.0277, 0.25, 0.1427], ["Pd", "8d", 0.1785, 0.0515, 0.593], ["Si", "4c", 0.3778, 0.25, 0.858]], "relaxed_in": "r²SCAN", "starting_structure": "a calculated one from the Materials Project"}, "values": {"filled_shells": {"Er 5d": {"electrons_per_atom": 2.0, "centre_eV": -2.99, "lower_mark_eV": -7.0, "upper_mark_eV": -0.5}, "Pd 4d": {"electrons_per_atom": 9.3, "centre_eV": -3.81, "lower_mark_eV": -5.5, "upper_mark_eV": -2.2}, "Si 3p": {"electrons_per_atom": 3.0, "centre_eV": -3.7, "lower_mark_eV": -6.1, "upper_mark_eV": -0.8}}, "states_at_the_fermi_level_per_eV_per_atom": 0.31, "mean_states_per_eV_per_atom_in_ranges_from_the_fermi_level": {"−1.5 to 0 eV": 0.42, "−0.3 to 0 eV": 0.31, "0 to 0.3 eV": 0.42, "0 to 1.5 eV": 0.42}, "shares_at_the_fermi_level_percent": {"Er 5d": 33, "Si 3p": 25, "Pd 4d": 23, "the rest": 19}, "states_at_the_fermi_level_per_eV_per_atom_of_its_element": {"Er 5d": 0.42, "Pd 4d": 0.14, "Si 3p": 0.32}}, "ground_state": {"method": "r²SCAN", "program": "our DFT code", "energy_above_hull_meV_per_atom": 0, "magnetic_order_without_4f_moments": "none"}, "notes_on_the_results": {"notes": ["Within 1.5 eV of the Fermi level the density of states, per eV and atom and averaged over about 0.1 eV, is highest (0.52) at −0.70 eV. Within 1.5 eV of the Fermi level it is lowest (0.30) at −0.05 eV."]}, "run_times": {"this_property": ["Our DFT code, r²SCAN single point with density of states (16 atoms, 175 k-points, 1,080-point k-mesh for the density of states): 51 s on 16 vCPUs (AMD EPYC)."]}}